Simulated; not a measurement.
{"formula": "Cs2Co2PaO6", "space_group": "P2_1/m", "property": "band gap", "method": {"name": "HSE06, without phonons or spin–orbit coupling, but for the values that name the coupling", "program": "dft", "known_error": "In our tests on 44 magnetic insulators of 3d metals, HSE06 missed the measured gap, mostly an edge of absorption, by 0.7 eV on average, and was usually too wide."}, "notes": ["The least direct gap is taken within one spin.", "HSE06's band edges were sought on its k-mesh, at points where the ground state's bands lie at or near their edges, and where its own levels pointed to a narrower gap. So a place that symmetry doesn't fix is usually taken from those bands, and is only rough.", "That is with the moments along c, and is only an estimate, since a magnet's band edges may be other states in the two methods.", "Coordinates of k are in the reciprocal axes of the conventional cell.", "The remaining notes are on the crystal's structure and ground state.", "Few compounds of Pa have been made, so a missing competing phase is likelier than usual.", "r²SCAN+U can choose the wrong magnetic order, or give one to a crystal that really has none.", "With a U, an order of the d orbitals can distort a crystal far more than it really does."], "structure": {"cell": {"a": 7.311, "b": 6.125, "c": 9.542, "beta": 101.76}, "sites": [["Cs", "2e", 0.171, 0.25, 0.0354], ["Cs", "2e", 0.3208, 0.25, 0.4598], ["Co", "2e", 0.5595, 0.25, 0.8444], ["Co", "2e", 0.9393, 0.25, 0.6466], ["Pa", "2e", 0.7533, 0.25, 0.2511], ["O", "2e", 0.719, 0.25, 0.0107], ["O", "2e", 0.766, 0.25, 0.4781], ["O", "4f", 0.0437, 0.5029, 0.7415], ["O", "4f", 0.4761, 0.5013, 0.7649]], "relaxed_in": "r²SCAN+U (U = 2.3 eV on Co)", "starting_structure": "a calculated one from the Alexandria database"}, "values": {"band_gap_eV": 2.42, "gap_type": "between opposite spins", "valence_top_at": "Γ", "conduction_bottom_at": "near k = (0.04, 0.46, −0.06)", "least_direct_gap_eV": 2.89, "least_direct_gap_at": "near k = (0.02, 0.41, 0.48)", "band_gap_with_spin_orbit_eV": 2.38, "sizes_of_the_largest_moments_within_atomic_spheres_μB": {"Co": 2.79, "O": 0.26}}, "ground_state": {"method": "r²SCAN+U", "program": "dft", "energy_above_hull_meV_per_atom": 79, "band_gap_eV": 1.49, "band_gap_with_spin_orbit_eV": 1.45, "magnetic_order": "ferrimagnetic"}, "notes_on_the_results": {"notes": ["The valence top is in the majority spin, and the conduction bottom in the other.", "The gap with spin–orbit coupling is HSE06's, less the 0.04 eV that the coupling takes from the gap in r²SCAN+U on this structure.", "The remaining notes are on the crystal's structure and ground state.", "The crystal's relaxation began in space group R-3m with 11 atoms in the primitive cell, and didn't keep that symmetry."]}, "run_times": {"this_property": ["HSE06 single point with band energies (22 atoms, 18 k-points, bands at 9 k-points, spin-polarised): 17 min on 16 vCPUs (Intel Xeon)."]}}